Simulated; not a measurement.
{"formula": "C13H12Cl3N3Zn", "space_group": "P-1", "property": "band gap", "method": {"name": "HSE06, without phonons or spin–orbit coupling, but for the values that name the coupling", "program": "dft", "known_error": ""}, "notes": ["Coordinates of k are in the reciprocal axes of the conventional cell."], "structure": {"cell": {"a": 6.56, "b": 9.527, "c": 12.057, "alpha": 85.92, "beta": 75.62, "gamma": 75.28}, "sites": [["N", "2i", 0.1965, 0.3267, 0.2871], ["N", "2i", 0.2481, 0.9541, 0.6324], ["N", "2i", 0.2361, 0.6231, 0.9521], ["H", "2i", 0.1664, 0.575, 0.1735], ["H", "2i", 0.2069, 0.2278, 0.3249], ["H", "2i", 0.1934, 0.7114, 0.0045], ["H", "2i", 0.206, 0.8781, 0.8515], ["H", "2i", 0.1439, 0.4149, 0.338], ["H", "2i", 0.2764, 0.9535, 0.545], ["H", "2i", 0.3067, 0.1094, 0.1441], ["H", "2i", 0.3303, 0.7133, 0.5124], ["H", "2i", 0.3607, 0.9995, 0.6516], ["H", "2i", 0.3754, 0.1312, 0.9346], ["H", "2i", 0.388, 0.2917, 0.759], ["H", "2i", 0.3781, 0.4621, 0.5891], ["Zn", "2i", 0.0373, 0.8849, 0.3114], ["C", "2i", 0.2138, 0.4786, 0.1214], ["C", "2i", 0.2471, 0.7876, 0.7938], ["C", "2i", 0.2338, 0.3414, 0.1731], ["C", "2i", 0.2537, 0.4905, 0.0033], ["C", "2i", 0.2716, 0.8097, 0.6775], ["C", "2i", 0.2692, 0.6461, 0.8374], ["C", "2i", 0.2951, 0.2149, 0.1027], ["C", "2i", 0.3184, 0.6921, 0.6029], ["C", "2i", 0.3137, 0.3655, 0.9313], ["C", "2i", 0.323, 0.5251, 0.7641], ["C", "2i", 0.3323, 0.2271, 0.9869], ["C", "2i", 0.3458, 0.3855, 0.8139], ["C", "2i", 0.3453, 0.5528, 0.6456], ["Cl", "2i", 0.0283, 0.3134, 0.5934], ["Cl", "2i", 0.0947, 0.885, 0.1209], ["Cl", "2i", 0.3075, 0.9649, 0.3543]], "relaxed_in": "r²SCAN+rVV10", "starting_structure": "a measured one from the Crystallography Open Database"}, "values": {"band_gap_eV": 2.46, "gap_type": "direct", "valence_top_at": "zone-boundary point k = (0, 0.5, 0.5)", "conduction_bottom_at": "zone-boundary point k = (0, 0.5, 0.5)", "least_direct_gap_eV": 2.46, "band_gap_with_spin_orbit_eV": 2.46}, "ground_state": {"method": "r²SCAN+rVV10", "program": "dft", "energy_above_hull_meV_per_atom": 152, "band_gap_eV": 1.9, "magnetic_order": "none"}, "notes_on_the_results": {"notes": ["The valence bands are as high at the zone-boundary point k = (0, 0.5, 0), to within 0.01 eV.", "Spin–orbit coupling doesn't change the gap in r²SCAN on this structure, and so is taken not to change HSE06's."]}, "run_times": {"this_property": ["HSE06 single point with band energies (64 atoms, 18 k-points, bands at 6 k-points): 40 s on 32 vCPUs (Intel Xeon).", "r²SCAN single point, 2 runs (64 atoms): 10 s (18 k-points) and 36 s (72 k-points) on 16 vCPUs (Intel Xeon).", "r²SCAN single point with band energies, 2 runs (64 atoms, 18 k-points): 25 s (bands at 30 k-points) and 30 s (bands at 81 k-points) on 16 vCPUs (Intel Xeon).", "r²SCAN+SOC single point with band energies (64 atoms, 18 k-points, with a search for the band edges over many further k-points): 38 s on 16 vCPUs (Intel Xeon).", "Together these used 58 vCPU-minutes.", "Of these, the runs added for a study of the band edges with spin–orbit coupling (methods run: r²SCAN, r²SCAN+SOC) used 37 vCPU-minutes.", "A calculation may also rest on runs that weren't added for it."]}}